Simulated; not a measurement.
{"formula": "CsTi3F9", "space_group": "C2/m", "property": "a calculation that gave no result", "of": {"calculation": "magnetocrystalline anisotropy", "settings": {"functional": "r2SCAN", "self-consistent": false}}, "method": {"name": "magnetocrystalline anisotropy, for the crystal as relaxed in r²SCAN+U (U = 1.4 eV on Ti)", "program": "dft"}, "notes": ["The remaining notes are on the crystal's structure and ground state.", "r²SCAN+U can choose the wrong magnetic order, or give one to a crystal that really has none.", "A U can give moments to a compound with one d electron that really has none, as it does the metal SrVO₃, and VO₂, whose ions really pair.", "With a U, an order of the d orbitals can distort a crystal far more than it really does."], "caution": "The crystal's structure or ground state is in some doubt; see the notes after the results.", "structure": {"cell": {"a": 7.711, "b": 13.311, "c": 3.964, "beta": 90.96}, "sites": [["Cs", "2a", 0, 0, 0], ["Ti", "2d", 0, 0.5, 0.5], ["Ti", "4f", 0.25, 0.25, 0.5], ["F", "2b", 0, 0.5, 0], ["F", "4e", 0.25, 0.25, 0], ["F", "4h", 0, 0.2027, 0.5], ["F", "8j", 0.2005, 0.3992, 0.5067]], "relaxed_in": "r²SCAN+U (U = 1.4 eV on Ti)", "starting_structure": "a calculated one from the Alexandria database"}, "ground_state": {"method": "r²SCAN+U", "program": "dft", "energy_above_hull_meV_per_atom": 4, "magnetic_order": "ferromagnetic", "kind_of_order_is_decided_in_this_method": false}, "notes_on_the_results": {"notes": ["The anisotropy is not settled, since the spins' response to spin–orbit coupling could not be solved.", "The remaining notes are on the crystal's structure and ground state.", "The crystal's relaxation began in space group P6/mmm with 13 atoms in the primitive cell, and didn't keep that symmetry.", "The magnetic order is undecided, since the lowest states are too close to rank with confidence.", "The ground state's Fermi level lies about 0.6 eV above a gap of about 0.3 eV, with 1 electron between them for every 13 atoms.", "The crystal comes out as a metal with its U, which suits insulators: a U favours moments, and an order of charges or orbitals that would open a gap can be missed."]}, "run_times": {"this_calculation": ["r²SCAN single point with force-theorem magnetic anisotropy, stopped by an error (13 atoms, 225 k-points, spin-polarised): 85 s on 16 vCPUs (Intel Xeon)."]}}